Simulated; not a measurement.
{"step": "Si–O + HF → Si–F + H–O", "site": "one of the stack's own Si–O bonds", "place": "0.1 Å into the amorphous InGaZnO₄ from interface 2, amorphous InGaZnO₄ over amorphous SiO₂", "stack": "amorphous SiO₂ on amorphous InGaZnO₄", "series": ["the reactions of one bond (at Si156–O185, one of the stack's own Si–O bonds) in a stack of amorphous SiO₂ on amorphous InGaZnO₄, by the reagent"], "model": "The clean cell has 245 atoms and is 11.0 × 11.0 Å in the plane. It repeats 14 Å of amorphous InGaZnO₄ and 12 Å of amorphous SiO₂, with no vacuum. The periodic stack has 14 Å of amorphous InGaZnO₄ and 12 Å of amorphous SiO₂, with two abrupt interfaces and no hydrogen. Both glasses were melted and quenched together, with walls to keep their cations from mixing, on the learned potential NEP89, and then annealed on the learned potential PET-MAD, while a restraint kept the layers from polarising along the normal. This one was chosen from 8 that r²SCAN relaxed, by their energies, gaps, built-in fields and odd coordinations. r²SCAN aged it by keeping whichever of 644 local disturbances lowered it, and relaxed its atoms and its period at a fixed area. The disorder of so small a cell leaves a built-in field of about 0.6 V/nm in the amorphous SiO₂, in r²SCAN. It is one model of many possible local structures.", "method": "Plane-wave PAW DFT in our DFT code, with waves that fade out about a cutoff of 510 eV and end at 561, the one k-point (¼, ¼, ¼) and 0.01 eV of Gaussian smearing. A model of springs sketched routes for this step, with its possible partners and the sides from which they meet. A learned potential followed those, and proposed 2 routes. The meta-GGA r²SCAN took a single point at each one's top, and relaxed the ends of each, with all atoms free in a fixed lattice. It ran a climbing-image nudged elastic band of five inner images on 2 of them, and the one with about the lowest top is given, with a preference for the named bonds and for low ends. The screened hybrid HSE06 then relaxed that route's ends and band again. The values in the double range-separated hybrid HISS are single points on HSE06's structures. The values in r²SCAN+rVV10 and the GGA RPBE are single points on r²SCAN's structures. The periodic images of each stage's fitted dipole are removed by this study's own model of layered dielectrics. Every functional's start, top and end were solved with a search for lower electronic states. This is one step at one site of one model, and another mechanism can be lower. The energies have no vibrations, tunnelling or temperature.", "known_errors": "Against 10 measured activation energies of H₂'s reaction with dangling bonds and of the H's loss, with zero-point terms, HSE06 was 0.35 eV off on average (16% of their size). That missed our marks, but beat predicting no change between like cases. The others' mean misses were: HISS 0.36 eV (17%), r²SCAN 0.39 eV (18%). At the Si and Ge of a channel, its barriers counted from H₂ in the gas were on average 0.33 eV too low (21%), and its energies to free an H atom 0.48 eV too high (18%). Some of the measured barriers count from H₂ dissolved in the oxide, which could move that first error by 0.1 eV (6%) either way. Those are all in Si, SiGe, SiC or SiO₂, and no other material's, passivant's or step's energy was checked. In 162 cases drawn at random, a wider search from another seed found a top over 0.1 eV lower in r²SCAN for 11, by up to 1.05 eV (65% of its barrier). In 124 cases, VASP's r²SCAN barrier on the same structures differed by 0.01 eV on average (0.9%).", "notes": ["In HSE06 and r²SCAN an atom over 5 Å away moves by over 0.4 Å between the ends, so the energies may include a change in the stack itself."], "conventions": "The reaction energy is the end's less the start's. Each is this route's own local minimum, with the reactants or the products side by side, and their lowest form can lie well under it. Atoms keep their numbers in the clean stack, but for added ones and the site's own H, which follow those, and z runs across the layers. Each near atom is given in one periodic image, so a bond may cross the cell's edge. An IAO charge is an atom's charge in our DFT code's intrinsic atomic orbitals.", "bonds_in_HSE06": {"broken": ["In29–O119", "Zn43–O87", "Si156–O185", "F246–H247"], "formed": ["Ga6–O213", "In29–O211", "Si156–F246", "O185–H247"]}, "barrier_eV": {"HSE06": 1.42, "HISS": 1.41, "r²SCAN": 1.45, "r²SCAN+rVV10": 1.46, "RPBE": 1.24}, "reverse_barrier_eV": {"HSE06": 1.14, "HISS": 1.15, "r²SCAN": 1.2, "r²SCAN+rVV10": 1.22, "RPBE": 1.03}, "reaction_energy_eV": {"HSE06": 0.28, "HISS": 0.26, "r²SCAN": 0.25, "r²SCAN+rVV10": 0.24, "RPBE": 0.21}, "eV over the neutral site alone and HF in the gas": {"start": {"HSE06": 0.17, "HISS": 0.07, "r²SCAN": -0.09, "r²SCAN+rVV10": -0.27, "RPBE": 0.74}, "top": {"HSE06": 1.59, "HISS": 1.48, "r²SCAN": 1.36, "r²SCAN+rVV10": 1.19, "RPBE": 1.98}, "end": {"HSE06": 0.45, "HISS": 0.34, "r²SCAN": 0.16, "r²SCAN+rVV10": -0.03, "RPBE": 0.95}}, "agreement_of_the_functionals": {"spread_of_the_barrier": "0.22 eV, or 15% of HSE06's barrier", "all_give_the_reaction_energy_one_sign": true}, "paths": {"HSE06": {"distance_along_it_angstrom": [0.0, 1.58, 2.73, 4.19, 5.74, 7.69, 9.36], "uncorrected_energy_eV": [0.0, 0.04, 0.6, 1.42, 0.99, 0.56, 0.29], "lengths_angstrom": {"Ga6–O213": [2.5, 2.4, 2.32, 2.23, 2.09, 2.03, 2.09], "In29–O119": [2.31, 3.8, 3.87, 3.79, 3.47, 2.98, 2.95], "In29–O211": [3.53, 2.2, 2.18, 2.11, 2.09, 2.22, 2.28], "Zn43–O87": [2.17, 2.09, 2.11, 2.22, 2.48, 3.54, 3.38], "Si156–O185": [1.69, 1.67, 1.68, 1.85, 2.66, 2.96, 3.03], "Si156–F246": [2.94, 2.87, 2.92, 2.09, 1.66, 1.66, 1.66], "O185–H247": [3.17, 3.08, 2.12, 1.02, 0.96, 0.97, 0.97], "F246–H247": [0.97, 0.97, 0.93, 1.43, 1.84, 2.04, 2.62]}}, "r²SCAN": {"distance_along_it_angstrom": [0.0, 1.34, 2.53, 3.92, 5.29, 7.27, 8.87], "uncorrected_energy_eV": [0.0, 0.06, 0.59, 1.45, 1.07, 0.52, 0.25], "lengths_angstrom": {"Ga6–O213": [2.44, 2.43, 2.36, 2.27, 2.15, 2.07, 2.07], "In29–O119": [2.33, 3.66, 3.76, 3.63, 3.29, 2.89, 2.94], "In29–O211": [3.5, 2.26, 2.21, 2.15, 2.17, 2.21, 2.27], "Zn43–O87": [2.15, 2.09, 2.1, 2.2, 2.34, 3.28, 3.42], "Si156–O185": [1.69, 1.67, 1.68, 1.88, 2.71, 3.08, 3.01], "Si156–F246": [2.93, 2.88, 2.9, 2.07, 1.7, 1.66, 1.67], "O185–H247": [3.15, 3.12, 2.06, 1.03, 0.97, 0.97, 0.97], "F246–H247": [0.98, 0.98, 0.93, 1.44, 1.74, 2.03, 2.63]}}}, "hydrogen's_vibrations_in_r²SCAN": {"moving_atoms_with_all_others_held": ["H247"], "harmonic_modes_per_cm": {"start": [858, 1048, 2855], "top": [768, 1388, 2595], "end": [717, 964, 3510]}, "note": "The top's unstable mode needs atoms that are held here, so it isn't among these, and the top's zero-point term keeps a mode too many.", "zero_point_energy_to_add_eV": {"barrier": {"H": -0.001, "D": 0.0}, "reverse_barrier": {"H": -0.027, "D": -0.019}, "reaction_energy": {"H": 0.027, "D": 0.019}}}, "rates": {"about": "Estimates as (kT/h) exp(−barrier/kT), with any zero-point term above, and with no entropy or tunnelling. They are for atoms that already lie as at that end, so the supply of a reactant isn't in them. A barrier under 0.15 eV has none, nor has a path with no top between its ends, or an end that is held or that lies over a dip. The isotope ratio is from the harmonic partition functions of the modes above. An error of 0.1 eV is a factor of 18 at 125 °C, and of 6 at 400 °C.", "forward at 125 °C": {"log10_per_second": {"HSE06": -5.0, "HISS": -4.9, "r²SCAN": -5.4, "r²SCAN+rVV10": -5.5, "RPBE": -2.8}, "spread_in_decades": 2.7, "rate_over_that_with_D_for_every_moving_H": 1.0}, "forward at 400 °C": {"log10_per_second": {"HSE06": 2.5, "HISS": 2.6, "r²SCAN": 2.3, "r²SCAN+rVV10": 2.2, "RPBE": 3.9}, "spread_in_decades": 1.7, "rate_over_that_with_D_for_every_moving_H": 1.0}, "reverse at 125 °C": {"log10_per_second": {"HSE06": -1.2, "HISS": -1.3, "r²SCAN": -1.9, "r²SCAN+rVV10": -2.2, "RPBE": 0.2}, "spread_in_decades": 2.4, "rate_over_that_with_D_for_every_moving_H": 1.3}, "reverse at 400 °C": {"log10_per_second": {"HSE06": 4.8, "HISS": 4.7, "r²SCAN": 4.4, "r²SCAN+rVV10": 4.2, "RPBE": 5.6}, "spread_in_decades": 1.4, "rate_over_that_with_D_for_every_moving_H": 1.2}}, "electrons_in_HSE06": {"gap of amorphous InGaZnO₄, eV": 2.62, "start": {"iao_charges": {"F246": -0.52, "H247": 0.44, "Si156": 1.75, "O185": -0.86}}, "top": {"iao_charges": {"F246": -0.63, "H247": 0.41, "Si156": 1.74, "O185": -0.75}}, "end": {"iao_charges": {"F246": -0.56, "H247": 0.39, "Si156": 1.8, "O185": -0.76}}}, "ends_in_HSE06": {"start": [{"atom": "F246", "bonds_angstrom": {"H247": 0.967}}, {"atom": "H247", "bonds_angstrom": {"F246": 0.967}}, {"atom": "Si156", "bonds_angstrom": {"O211": 1.571, "O195": 1.628, "O81": 1.639, "O185": 1.692}, "bond_angles_degrees": [103.3, 103.5, 108.5, 108.9, 111.0, 121.0]}, {"atom": "O185", "bonds_angstrom": {"Si156": 1.692, "Ga8": 1.883, "In34": 2.264}, "bond_angles_degrees": [94.3, 131.3, 131.9]}], "end": [{"atom": "F246", "bonds_angstrom": {"Si156": 1.661}}, {"atom": "H247", "bonds_angstrom": {"O185": 0.966}}, {"atom": "Si156", "bonds_angstrom": {"O81": 1.599, "O211": 1.604, "O195": 1.607, "F246": 1.661}, "bond_angles_degrees": [92.6, 103.1, 105.8, 114.0, 117.1, 122.8]}, {"atom": "O185", "bonds_angstrom": {"H247": 0.966, "Ga8": 1.858, "In34": 2.112}, "bond_angles_degrees": [103.9, 111.2, 113.9]}]}, "near_atoms_in_HSE06_angstrom": {"start": {"H247": [0.79, 0.81, -1.52], "O185": [0.11, -0.82, 1.1], "F246": [0.51, 1.33, -0.75], "Si156": [1.79, -0.68, 0.97], "Ga8": [-1.23, 0.41, 1.56], "O210": [-1.33, -1.43, -1.67], "O195": [2.1, -1.24, -0.53], "O87": [-0.83, 2.18, 1.35], "O216": [0.85, -0.2, -2.57], "In34": [-1.34, -2.29, 0.16], "Si172": [-0.78, -0.46, -2.8], "Zn43": [1.33, 2.36, 1.4], "O211": [2.26, 0.75, 1.41], "O103": [-2.7, -0.42, 0.77], "Si141": [1.93, -1.34, -2.11], "O235": [-1.44, 1.01, -2.72], "O81": [2.5, -1.78, 1.95], "O187": [-1.53, 0.01, 3.31], "O132": [-1.79, 3.01, -0.95], "O138": [1.71, 3.53, -0.05], "O92": [-0.87, -3.34, 1.94], "Si163": [-1.42, 2.61, -2.48], "In23": [1.08, -3.17, 2.72], "O186": [0.0, 3.24, -2.92], "Zn47": [-0.15, -0.47, 4.68], "In29": [5.36, 1.25, 3.03], "O232": [0.99, 1.08, 5.06], "O213": [-5.3, -0.27, 1.65], "Ga6": [4.38, -2.08, 2.77], "O119": [-4.42, 2.77, 4.28]}, "top, those over 0.1 Å from the start": {"H247": [0.0, 0.0, 0.0], "O185": [-0.07, -0.6, 0.82], "F246": [0.98, 0.98, -0.36], "Si156": [1.77, -0.54, 0.85], "Ga8": [-1.54, 0.46, 1.63], "O210": [-1.36, -1.34, -1.62], "O87": [-0.98, 2.15, 1.29], "In34": [-1.46, -2.39, 0.07], "Zn43": [1.24, 2.33, 1.23], "O211": [2.49, 0.79, 1.49], "O103": [-2.92, -0.44, 0.83], "O235": [-1.44, 1.06, -2.62], "O81": [2.12, -1.63, 1.97], "O187": [-1.38, -0.05, 3.32], "O132": [-1.81, 3.12, -0.97], "O138": [1.5, 3.54, -0.21], "O92": [-0.98, -3.24, 1.91], "In23": [0.97, -3.14, 2.71], "Zn47": [-0.03, -0.46, 4.73], "In29": [4.34, 1.0, 2.47], "O213": [-5.57, -0.51, 1.55], "Ga6": [4.71, -2.18, 2.84], "O119": [-4.19, 3.04, 4.48]}, "end, those over 0.1 Å from the start": {"H247": [-0.1, -0.3, -0.32], "O185": [-0.46, -0.73, 0.47], "F246": [1.15, 0.21, 1.92], "Si156": [2.48, -0.42, 1.16], "Ga8": [-1.62, 0.34, 1.44], "O210": [-1.8, -1.44, -1.83], "O195": [2.21, -0.86, -0.36], "O87": [-1.4, 2.07, 1.2], "O216": [0.56, -0.23, -2.18], "In34": [-1.62, -2.42, -0.04], "Si172": [-0.99, -0.4, -2.72], "Zn43": [1.97, 2.29, 1.51], "O211": [3.34, 0.91, 1.39], "O103": [-3.07, -0.67, 0.85], "Si141": [1.81, -1.2, -1.91], "O235": [-1.55, 1.12, -2.54], "O81": [2.74, -1.78, 1.96], "O187": [-1.55, -0.07, 3.21], "O132": [-1.72, 3.33, -1.02], "O138": [1.57, 3.18, -0.11], "O92": [-0.92, -3.19, 1.87], "Si163": [-1.48, 2.72, -2.5], "In23": [1.06, -3.04, 2.55], "O186": [-0.06, 3.29, -3.05], "Zn47": [-0.14, -0.43, 4.58], "In29": [5.11, 1.04, 2.81], "O213": [-5.6, -0.69, 1.59], "Ga6": [4.56, -2.18, 2.78], "O119": [-4.25, 2.95, 4.36]}}, "other_routes_in_r²SCAN": ["Its top lies 0.12 eV under the given one's, and in it O81–H247 also breaks and F246–H247 doesn't change as named."], "run_times": ["r²SCAN relaxation in our DFT code (245 atoms): 102 s on 16 vCPUs (AMD EPYC).", "r²SCAN single point with a search for lower states in our DFT code, 4 runs (245 to 247 atoms): 125 to 263 s each on 16 vCPUs (AMD EPYC, Intel Xeon).", "sketches of the reaction's routes from a model of springs: 4 s on 2 vCPUs (AMD EPYC).", "searches for saddles and their ends with a learned potential, and not DFT (247 atoms): 123 s on one shared H100.", "r²SCAN single point in our DFT code, 2 runs (247 atoms): 56 to 112 s each on 16 vCPUs (AMD EPYC, Intel Xeon).", "r²SCAN relaxation of a reaction's end in our DFT code, 4 runs (247 atoms): 131 to 180 s each on 16 vCPUs (AMD EPYC, Intel Xeon).", "r²SCAN elastic band in our DFT code, 2 runs (247 atoms): 878 to 2,084 s each on 16 vCPUs (AMD EPYC, Intel Xeon).", "HSE06 relaxation in our DFT code (245 atoms): 22 s on one H200.", "HSE06 single point with a search for lower states in our DFT code, 4 runs (245 to 247 atoms): 34 to 39 s each on one H200.", "HSE06 relaxation of a reaction's end in our DFT code, 2 runs (247 atoms): 17 to 18 s each on one H200.", "HSE06 elastic band in our DFT code (247 atoms): 109 s on one H200.", "HISS single point with a search for lower states in our DFT code, 4 runs (245 to 247 atoms): 50 to 62 s each on one H200.", "RPBE single point with a search for lower states in our DFT code, 4 runs (245 to 247 atoms): 87 to 188 s each on 16 vCPUs (AMD EPYC, Intel Xeon).", "r²SCAN+rVV10 single point with a search for lower states in our DFT code, 4 runs (245 to 247 atoms): 108 to 180 s each on 16 vCPUs (AMD EPYC, Intel Xeon).", "r²SCAN displacements of hydrogen in our DFT code, 3 runs (247 atoms): 119 to 321 s each on 16 vCPUs (AMD EPYC, Intel Xeon)."]}